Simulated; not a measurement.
{"formula": "V8Cr2Ir", "space_group": "C2/m", "property": "optical response and colour of a metal", "method": {"name": "r²SCAN", "program": "dft", "known_error": "In our tests on 21 metals, its reflectance near 633 nm missed the measured one by 4 percentage points in the median, but by 19 to 28 in copper, TiN and AuAl₂, and in an earlier test by 38 in VN."}, "notes": ["The spectrum is that of independent particles, without local fields or spin–orbit coupling. The free electrons' damping isn't calculated, but taken as 0.1 eV. The transitions between bands are smeared by 0.1 eV, and their lifetimes, which would smooth peaks and dips, are left out.", "A reflectance is a flat surface's at normal incidence, and the colour is that of its mirror reflection in daylight. They and ε are means over polarisations. The film is free-standing and has that mean ε, and the sunlight is AM1.5G. The sphere is far smaller than the wavelength, and a value for a range is a mean over photon energy. The dip is the lowest clear local minimum from 390 to 750 nm, and its place is only rough.", "The lowest plasmon is taken as the first energy at which ε₁ rises through zero with an ε₂ under 2, or under 5 if that zero is sharp. The strongest peak of energy loss can lie far higher. Over 8 eV ε₁ often grazes zero, so the plasmon can be many eV wide, and another zero could have counted. Its energy hasn't been tested against measurement.", "The remaining notes are on the crystal's structure and ground state.", "r²SCAN puts the magnetic metals Cr, Fe and Co too low in energy beside many of their compounds, so one that has been made can seem unstable, most of all where that element is among its competing phases."], "values": {"unscreened_plasma_energy_of_free_electrons_eV": 4.49, "least_unscreened_plasma_energy_over_polarisations_eV": 4.17, "polarisation_of_plasmon_and_onset": "in the direction in which the crystal conducts best", "lowest_plasmon_eV": 11.37, "interband_onset_eV": null, "reflectance_percent": {"450 nm": 56, "550 nm": 59, "633 nm": 60, "650 nm": 60}, "permittivity_at_633_nm": {"ε1": -0.07, "ε2": 30}, "dip_in_reflectance": {"wavelength_nm": 440, "reflectance_percent": 55}, "interband_ε2": {"0.5 eV": 89, "0.75 eV": 66, "1 eV": 46, "1.25 eV": 42, "1.5 eV": 38, "2 eV": 30, "3 eV": 28, "5 eV": 9.0}, "plasmonic_quality_−ε1/ε2_at_633_nm": 0.0, "colour_CIELAB": {"L*": 81, "a*": 1, "b*": 3, "C*": 3}, "sunlight_absorbed_by_an_opaque_piece_percent": 36, "daylight_through_a_10_nm_film_percent": 15, "width_of_hyperbolic_range_eV": 0.0, "absorption_of_a_small_sphere_in_water_um2_per_um3": {"400 to 700 nm": 9.3, "700 to 1350 nm": 3.6}, "mean_interband_ε2_from_800_to_2500_nm": 53}, "structure": {"cell": {"a": 12.269, "b": 4.144, "c": 6.463, "beta": 120.59}, "sites": [["V", "4i", 0.096, 0, 0.4604], ["V", "4i", 0.1832, 0, 0.9154], ["V", "4i", 0.3588, 0, 0.8057], ["V", "4i", 0.4511, 0, 0.2754], ["Cr", "4i", 0.2749, 0, 0.3647], ["Ir", "2a", 0, 0, 0]], "relaxed_in": "r²SCAN", "starting_structure": "a guess, made by putting other elements into another crystal's structure, and relaxing or resizing it with learned potentials"}, "ground_state": {"method": "r²SCAN", "program": "dft", "energy_above_hull_meV_per_atom": 20, "magnetic_order": "none"}, "notes_on_the_results": {"notes": ["The free electrons' plasma energy is 4.49 eV (4.9 along b, 4.4 at 55° from a and 4.2 at 25° from c). The plasmon is given for light polarised in the direction in which the crystal conducts best. That polarisation's ε₁ first rises through zero at 1.62 eV, but with an ε₂ of 35 that is too damped to count as a plasmon. The lowest zero that is sharp, or has little loss, is the plasmon at 11.37 eV.", "For light polarised in the direction in which the crystal conducts best, the ε₂ of the transitions between bands is already over 1 at 0.3 eV, the lowest energy that is looked at, so no onset is given. A clear window, in which it stays under 1 just above the plasmon, is looked for only where the plasmon lies under 5 eV.", "At 633 nm, by axis, ε is −1.1 + 30i at 47° from a, −0.42 + 27i at 16° from c and 1.3 + 33i along b. Depending on the polarisation, the reflectance runs from 59 to 61%, a contrast of 2 points.", "The absorption of a small sphere of it in water has no strong, clear peak between 0.5 and 5 eV, but rises to 39 μm² per μm³ by 5 eV. The sphere's plasmon needs ε₁ near −3.5 and a small ε₂.", "From 1.63 eV to 2.33 eV, ε₁ is negative for one polarisation and positive for another, and that is the widest of several such stretches. But to count as hyperbolic it has to be larger in size than ε₂ in both, and no such range is 0.05 eV wide. Within that stretch it comes nearest at 1.84 eV, where ε is −3.9 + 28i at 3° from c and 1.9 + 33i along b."]}, "run_times": {"this_property": ["r²SCAN single point with independent-particle optics (11 atoms, 480 k-points, 240-point k-mesh for the optics, 176 bands, k·p interpolation between the k-points): 57 s on 16 vCPUs (AMD EPYC)."]}}